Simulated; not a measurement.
{"formula": "Fe13Ga9", "space_group": "C2/m", "property": "plasma frequency and Fermi velocity", "method": {"name": "r²SCAN", "program": "The DFT code and BoltzTraP2 26.3.1", "known_error": "In our tests on 28 metals, its plasma frequencies missed the measured ones by 13% in the median and were mostly too high, most of all in the magnets Fe and FeSn, at 1.7 and 2.6 times the measured."}, "notes": ["BoltzTraP2 interpolated the bands from 11361 irreducible k-points. The sums over the Fermi surface are at 300 K, without spin–orbit coupling. The plasma frequency is Drude's, unscreened. All electrons are taken to have one mean free path λ, which isn't calculated. Correlations that make electrons heavier are left out.", "These are the figures of the magnetic order that is given, and can change much with that order.", "The remaining notes are on the crystal's structure and ground state.", "r²SCAN puts the magnetic metals Cr, Fe and Co too low in energy beside many of their compounds, so one that has been made can seem unstable, most of all where that element is among its competing phases.", "r²SCAN can give a metal moments that are too large, or that the real one lacks, and can choose the wrong order."], "values": {"plasma_frequency_eV": 3.87, "rms_fermi_velocity_1e5_m_per_s": 4.29, "resistivity_times_mean_free_path_1e-16_ohm_m2": 18.7, "lowest_plasma_frequency_eV": 3.77, "highest_plasma_frequency_eV": 4.03, "resistivity_times_mean_free_path_along_best_axis_1e-16_ohm_m2": 17.2, "resistivity_times_mean_free_path_along_worst_axis_1e-16_ohm_m2": 20.2, "spin_polarisation_of_current_percent": 88}, "structure": {"cell": {"a": 9.971, "b": 8.131, "c": 8.605, "beta": 124.73}, "sites": [["Fe", "2a", 0, 0, 0], ["Fe", "4f", 0.25, 0.25, 0.5], ["Fe", "4h", 0, 0.2691, 0.5], ["Fe", "4i", 0.2584, 0, 0.0107], ["Fe", "4i", 0.4722, 0, 0.6741], ["Fe", "8j", 0.2086, 0.253, 0.1547], ["Ga", "2b", 0, 0.5, 0], ["Ga", "4i", 0.1699, 0, 0.6158], ["Ga", "4i", 0.271, 0, 0.3331], ["Ga", "8j", 0.0253, 0.2042, 0.8011]], "relaxed_in": "r²SCAN", "starting_structure": "a guess, made by putting other elements into another crystal's structure, and relaxing or resizing it with learned potentials"}, "ground_state": {"method": "r²SCAN", "program": "dft", "energy_above_hull_meV_per_atom": 25, "magnetic_order": "ferromagnetic"}, "notes_on_the_results": {"notes": ["The plasma frequency is 4.03 eV at 6° from a, 3.81 along b and 3.77 at 6° from the normal to the ab plane, with a root mean square of 3.87.", "The resistivity times λ is 17.2 × 10⁻¹⁶ Ω m² at 4° from a, 19.1 at 4° from the normal to the ab plane and 20.2 along b, with a harmonic mean of 18.7.", "The mean plasma frequency is 3.76 eV for the majority spin and 0.94 eV for the minority spin, which add in squares. In these sums the two spins have 0.16 and 0.24 states per eV and atom, with root-mean-square velocities of 6.55 and 1.34 × 10⁵ m/s. With one relaxation time, the current's spin polarisation is 88%, in favour of the majority spin."]}, "run_times": {"this_property": ["r²SCAN single point with band energies, 80 runs (22 atoms, 288 k-points, spin-polarised): from 68 s (bands at 72 k-points) to 3.0 min (bands at 264 k-points) on 16 vCPUs (AMD EPYC), summing to 2.8 h.", "BoltzTraP2, band interpolation and Boltzmann transport, 4 runs (22 atoms): from 13 s (19 bands, 72 irreducible k-points) to 20 s (22 bands, 1,433 irreducible k-points) on 4 vCPUs (AMD EPYC), summing to 66 s.", "BoltzTraP2, band interpolation and Boltzmann transport, 2 runs (22 atoms, 22 bands): 2.3 min (4,152 irreducible k-points) and 10 min (11,361 irreducible k-points) on 32 vCPUs (AMD EPYC).", "Together these used 51 vCPU-hours."]}}